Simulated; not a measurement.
{"formula": "LaRuSn2", "space_group": "P2_1/m", "property": "Mössbauer parameters", "of": {"nucleus": "99Ru"}, "method": {"name": "r²SCAN", "program": "dft", "known_error": "In our tests its isomer shifts missed 11 measured ones by 0.06 mm/s on average, of a range of 1.9."}, "notes": ["The parameters are for atoms at rest. Velocities are for the γ ray of 89.4 keV. The coupling is eQVzz, for the excited level's tabulated quadrupole moment Q of +231 mb (Stone, IAEA, INDC(NDS)-0833, 2021).", "The isomer shift is against Ru metal, from the density at the nucleus by a straight line that is fitted to the measured shifts of 11 sites. Four of those are complex ions, which we calculated in salts of our own choice. We haven't compared this nucleus's calculated couplings with measured ones.", "Spin–orbit coupling is left out, which can move the gradients at and beside Sn. In our tests it moved some heavy elements' by next to nothing, and Bi's in Bi₂Se₃ by over half."], "values": {"sites": {"Ru": {"isomer_shift_mm_per_s": -0.52, "quadrupole_coupling_mm_per_s": -0.43, "Vzz_1e21_V_per_m2": -5.59, "asymmetry": 0.45, "Vzz_axis": "at 82° to its shortest bond (to Sn)"}}}, "structure": {"cell": {"a": 4.877, "b": 4.731, "c": 9.063, "beta": 105.43}, "sites": [["La", "2e", 0.0669, 0.25, 0.216], ["Ru", "2e", 0.2232, 0.25, 0.6103], ["Sn", "2e", 0.4898, 0.25, 0.8987], ["Sn", "2e", 0.6826, 0.25, 0.4975]], "relaxed_in": "r²SCAN", "starting_structure": "a guess, made by putting other elements into another crystal's structure, and relaxing or resizing it with learned potentials"}, "ground_state": {"method": "r²SCAN", "program": "dft", "energy_above_hull_meV_per_atom": 23, "magnetic_order": "none"}, "notes_on_the_results": {"notes": ["By Löwdin's projections, Ru's d orbitals hold 7.63 electrons, and dxy + dx²−y² − (dxz + dyz)/2 − dz² is −0.11, with z along the axis of Vzz. These counts move charge from anions to cations, so they compare only between sites with like neighbours, and to about 0.03 electron. A positive imbalance makes Vzz more positive, but uneven p orbitals, which aren't counted, often outweigh it."]}, "run_times": {"this_property": ["r²SCAN single point with electric field gradients, 2 runs (8 atoms): 35 s (936 k-points) and 38 s (1,944 k-points) on 16 vCPUs (Intel Xeon).", "r²SCAN single point (8 atoms, 480 k-points): 27 s on 16 vCPUs (Intel Xeon).", "Together these used 27 vCPU-minutes."]}}